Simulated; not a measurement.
{"formula": "CsKMnBr4", "space_group": "P2_1/m", "property": "relaxed structure and formation energy", "method": {"name": "r²SCAN+U+rVV10 (U = 1.7 eV on Mn)", "program": "dft", "known_error": "On oxides and halides with a U in our tests, it missed measured formation enthalpies by 0.03 eV per atom and volumes by 2% on average. Its competing phases and elements may have used any of our builds. Put on one zero, their energies agreed within 0.13 meV per atom in nine of ten, but about one magnetic run in fifty ended in another state."}, "notes": ["A learned potential took the relaxation's first steps, and DFT finished it. No distortion of lower symmetry was looked for, except any that an order of spins or orbitals brings, so the crystal may be unstable against one.", "The hull is built from a list of measured and predicted phases of these elements, in the same method. Most of those were relaxed by a learned potential and then loosely by DFT, which in a few left the potential's cell as it was.", "The energies of the metals with a U, and of O₂, F₂ and Cl₂, each have a shift that is fitted to measured formation enthalpies.", "A label such as Br1 counts that element's sites, in the structure's order.", "The formation energy is relative to bcc Cs, bcc K, Mn's fitted energy and solid Br₂.", "Our list of phases has no other structure of this formula, so none was compared.", "In our tests on five chlorides and bromides, the gap in r²SCAN with a U was up to 1.5 eV too narrow.", "r²SCAN+U+rVV10 can choose the wrong magnetic order, or give one to a crystal that really has none."], "caution": "Some of these results are doubtful; see the notes after them.", "values": {"formation_energy_eV_per_atom": -1.696, "energy_above_hull_meV_per_atom": 43, "band_gap_eV": 4.12, "gap_is_direct": true, "least_direct_gap_eV": 4.12, "density_g_per_cm3": 3.66, "volume_Å3_per_atom": 35.46, "magnetic_order": "antiferromagnetic", "kind_of_order_is_decided_in_this_method": true, "net_moment_μB_per_formula_unit": 0.0, "dimensions_of_bonding": 3, "is_polar": false, "nearest_neighbours_Å": {"Mn–Br": 2.48, "K–Br": 3.3, "Cs–Br": 3.52}, "neighbours": {"Cs": "8 Br at 3.52 to 3.86 Å [3 more Br at 4.54 to 4.64 Å]", "K": "9 Br (6 at 3.30 to 3.42 and 3 at 3.88 to 3.99 Å) and 2 Mn at 3.70 and 3.91 Å", "Mn": "4 Br (1 at 2.48, 1 at 2.49 and 2 at 2.50 Å) [MnBr₄ tetrahedron, angles 104 to 116°]", "Br1": "1 Mn at 2.48 Å, 1 K at 3.39 Å and 3 Cs (1 at 3.64 and 2 at 3.86 Å)", "Br2": "1 Mn at 2.49 Å, 4 K (1 at 3.30, 1 at 3.88 and 2 at 3.99 Å) and 1 Cs at 3.52 Å", "Br3": "1 Mn at 2.50 Å, 2 K at 3.36 and 3.42 Å and 2 Cs at 3.71 and 3.80 Å"}, "lowest_mixture_of_other_formulas": [{"formula": "CsMnBr3", "space_group": "P6_3/mmc", "share_of_atoms": 0.714, "formation_energy_eV_per_atom": -1.643, "structure_is_from": "the Materials Project"}, {"formula": "KBr", "space_group": "Fm-3m", "share_of_atoms": 0.286, "formation_energy_eV_per_atom": -1.979, "structure_is_from": "the Materials Project"}], "energy_above_that_mixture_meV_per_atom": 43}, "structure": {"cell": {"a": 6.941, "b": 7.545, "c": 10.192, "beta": 111.55}, "sites": [["Cs", "2e", 0.2053, 0.25, 0.4182], ["K", "2e", 0.3012, 0.25, 0.9624], ["Mn", "2e", 0.6956, 0.25, 0.7976], ["Br", "2e", 0.9042, 0.25, 0.6453], ["Br", "2e", 0.8954, 0.25, 0.0571], ["Br", "4f", 0.543, 0.0104, 0.2543]], "relaxed_in": "r²SCAN+U+rVV10 (U = 1.7 eV on Mn)", "before_relaxation": {"source": "a calculated one from the Alexandria database", "space_group": "P2_1/m", "cell": {"a": 7.684, "b": 7.743, "c": 9.895, "beta": 108.33}, "sites": [["Cs", "2e", 0.2274, 0.25, 0.4316], ["K", "2e", 0.2757, 0.25, 0.9482], ["Mn", "2e", 0.7187, 0.25, 0.8131], ["Br", "2e", 0.908, 0.25, 0.6481], ["Br", "2e", 0.9115, 0.25, 0.0671], ["Br", "4f", 0.4982, 0.0005, 0.2372]]}}, "notes_on_the_results": {"notes": ["The lowest orders that were compared lie within 1 meV per magnetic atom of each other, so in this method the crystal would order only below about 10 K, if at all, unless other pairs of spins couple more strongly.", "In a separate calculation of its elastic constants at 0 K, a strain lowered the structure's energy, so it came out mechanically unstable. These values are for it undistorted.", "Occupations of the d shells' natural orbitals, out of 1 for each spin, with U = 1.7 eV on Mn: Mn, majority 1.00 × 2, 0.99 × 3 and minority 0.08 × 3, 0.04 × 2.", "The band gap is direct, at Γ."]}, "run_times": {"relaxation_and_ground_state": ["The learned potential PET-OMat, first guess at the structure, which DFT may not use (14 atoms): 10 s on 4 vCPUs (Intel Xeon).", "r²SCAN+U+rVV10 single point, 20 runs (spin-polarised): from 4 s (14 atoms, 24 k-points, light settings) to 40 s (28 atoms, 36 k-points, light settings) on 16 vCPUs, summing to 4.2 min.", "r²SCAN+U+rVV10 relaxation, 4 runs (14 atoms, spin-polarised): from 7 s (24 k-points, 2 steps) to 32 s (3×3×3 k-mesh, 10 steps) on 16 vCPUs, summing to 84 s.", "r²SCAN+U+rVV10 single point with band energies, 2 runs (14 atoms, 80 k-points, spin-polarised): 20 s (bands at 11 k-points) and 54 s (bands at 75 k-points) on 16 vCPUs.", "Together these used 1.8 vCPU-hours."]}}